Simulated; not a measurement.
{"formula": "Pt3Ag2", "space_group": "P-3m1", "property": "optical response and colour of a metal", "method": {"name": "r²SCAN", "program": "dft", "known_error": "In our tests on 21 metals, its reflectance near 633 nm missed the measured one by 4 percentage points in the median, but by 19 to 28 in copper, TiN and AuAl₂, and in an earlier test by 38 in VN."}, "notes": ["The spectrum is that of independent particles, without local fields or spin–orbit coupling. The free electrons' damping isn't calculated, but taken as 0.1 eV. The transitions between bands are smeared by 0.1 eV, and their lifetimes, which would smooth peaks and dips, are left out.", "A reflectance is a flat surface's at normal incidence, and the colour is that of its mirror reflection in daylight. They and ε are means over polarisations. The film is free-standing and has that mean ε, and the sunlight is AM1.5G. The sphere is far smaller than the wavelength, and a value for a range is a mean over photon energy.", "r²SCAN puts the filled d bands of Ag too high, so any transitions from them begin too low, in a true metal by some tenths of an eV.", "The lowest plasmon is taken as the first energy at which ε₁ rises through zero with an ε₂ under 2, or under 5 if that zero is sharp."], "caution": "The crystal's structure or ground state is in some doubt; see the notes after the results.", "structure": {"cell": {"a": 2.766, "c": 12}, "sites": [["Pt", "1a", 0, 0, 0], ["Pt", "2d", "1/3", "2/3", 0.3996], ["Ag", "2d", "1/3", "2/3", 0.7998]], "relaxed_in": "r²SCAN", "starting_structure": "a calculated one from the Alexandria database"}, "values": {"unscreened_plasma_energy_of_free_electrons_eV": 6.88, "least_unscreened_plasma_energy_over_polarisations_eV": 4.33, "polarisation_of_plasmon_and_onset": "across c", "lowest_plasmon_eV": null, "interband_onset_eV": null, "reflectance_percent": {"450 nm": 56, "550 nm": 64, "633 nm": 69, "650 nm": 70}, "permittivity_at_633_nm": {"ε1": -12, "ε2": 15}, "interband_ε2": {"0.5 eV": 59, "0.75 eV": 70, "1 eV": 37, "1.25 eV": 26, "1.5 eV": 22, "2 eV": 14, "3 eV": 10, "5 eV": 5.3}, "plasmonic_quality_−ε1/ε2_at_633_nm": 0.81, "colour_CIELAB": {"L*": 84, "a*": 2, "b*": 7, "C*": 7}, "sunlight_absorbed_by_an_opaque_piece_percent": 28, "daylight_through_a_10_nm_film_percent": 29, "width_of_hyperbolic_range_eV": 0.0, "absorption_of_a_small_sphere_in_water_um2_per_um3": {"400 to 700 nm": 19, "700 to 1350 nm": 3.1}, "mean_interband_ε2_from_800_to_2500_nm": 43}, "ground_state": {"method": "r²SCAN", "program": "dft", "energy_above_hull_meV_per_atom": 29, "magnetic_order": "none"}, "notes_on_the_results": {"notes": ["The free electrons' plasma energy is 6.88 eV (7.8 across c and 4.3 along c). The plasmon is given for light polarised across c, where the crystal conducts best. That polarisation's ε₁ first rises through zero at 5.98 eV, but with an ε₂ of 4.2 that is too damped to count as a plasmon. With such a loss a zero counts only if its width is under a fifth of its energy, and this one's width is 5.28 eV. That polarisation has no plasmon up to 24 eV.", "Up to 8 eV, the mean ε₂ of the transitions between bands has a local peak of 76 at 0.7 eV. For light polarised across c, the ε₂ of the transitions between bands is already over 1 at 0.3 eV, the lowest energy that is looked at, so no onset is given.", "At 633 nm, depending on the polarisation, it reflects 72% across c and 63% along c, a contrast of 9 points.", "The absorption of a small sphere of it in water has no strong, clear peak between 0.5 and 5 eV, but rises to 88 μm² per μm³ by 5 eV. The sphere's plasmon needs ε₁ near −3.5 and a small ε₂.", "From 6.77 eV to 7.07 eV, ε₁ is negative for one polarisation and positive for another, and that is the widest of several such stretches. But to count as hyperbolic it has to be larger in size than ε₂ in both, and no such range is 0.05 eV wide. Within that stretch it comes nearest at 6.88 eV, where ε is 0.19 + 4.2i across c and −0.12 + 4.1i along c.", "The remaining notes are on the crystal's structure and ground state.", "Another structure of this formula, one from Alexandria in space group R-3m, lies 7 meV per atom below the crystal."]}, "run_times": {"this_property": ["r²SCAN single point with independent-particle optics (5 atoms, 972 k-points, 90 bands, k·p interpolation between the k-points): 89 s on 4 vCPUs (Intel Xeon)."]}}